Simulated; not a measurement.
{"formula": "Hf2TiAgC", "space_group": "P4/mmm", "property": "plasma frequency and Fermi velocity", "method": {"name": "r²SCAN", "program": "The DFT code and BoltzTraP2 26.3.1", "known_error": "In our tests on 28 metals, its plasma frequencies missed the measured ones by 13% in the median and were mostly too high, most of all in the magnets Fe and FeSn, at 1.7 and 2.6 times the measured."}, "notes": ["BoltzTraP2 interpolated the bands from 231 irreducible k-points. The sums over the Fermi surface are at 300 K, without spin–orbit coupling. The plasma frequency is Drude's, unscreened. All electrons are taken to have one mean free path λ, which isn't calculated. Correlations that make electrons heavier are left out."], "structure": {"cell": {"a": 4.46, "c": 4.213}, "sites": [["Hf", "2e", 0, 0.5, 0.5], ["Ti", "1a", 0, 0, 0], ["Ag", "1c", 0.5, 0.5, 0], ["C", "1b", 0, 0, 0.5]], "relaxed_in": "r²SCAN", "starting_structure": "a calculated one from the Alexandria database"}, "values": {"plasma_frequency_eV": 3.11, "rms_fermi_velocity_1e5_m_per_s": 3.96, "resistivity_times_mean_free_path_1e-16_ohm_m2": 21.1}, "ground_state": {"method": "r²SCAN", "program": "dft", "energy_above_hull_meV_per_atom": 94, "magnetic_order": "none"}, "notes_on_the_results": {"notes": ["On their own k-mesh, these sums have 0.39 states per eV and atom at the Fermi level.", "The resistivity times λ is 21.5 × 10⁻¹⁶ Ω m² in the ab plane and 20.3 along c, with a harmonic mean of 21.1."]}, "run_times": {"this_property": ["r²SCAN single point with band energies, 3 runs (5 atoms, 588 k-points): from 16 s (bands at 100 k-points) to 28 s (bands at 231 k-points) on 4 vCPUs (Intel Xeon), summing to 67 s.", "BoltzTraP2, band interpolation and Boltzmann transport, 2 runs (5 atoms, 5 bands): 3 s (100 irreducible k-points) and 4 s (231 irreducible k-points) on 4 vCPUs (AMD EPYC).", "Together these used 4.9 vCPU-minutes."]}}